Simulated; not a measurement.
{"fragment": "SiHF2", "formula": "SiHF2", "face": "tetragonal WSi₂(112)", "about": "Part of a network of reactions for the thermal atomic layer deposition of WSi2 on itself. The slab was cut from the crystal at rev-vdW-DF2's lattice (a = 3.226, c = 7.858 Å), and is 8.4 Å thick, with its lowest 57% of atoms held and Si outermost. In rev-vdW-DF2 it had the lowest surface energy of 19 endings of 9 low-index faces that aren't polar, each in its smallest cell, at chemical potentials midway between those of the film's equilibria with its two neighbouring solids. In rev-vdW-DF2's tests of this slab with Cl, CO and an adatom, a finer k-mesh than the energies' moved an energy of adsorption by up to 0.005 eV (0.3%), a wider cell (where the site was the same) by 0.04 eV (2.4%), and more held layers by 0.09 eV (5.5%), where the percentages are of those energies' mean size. Its outer atoms shift off their symmetric places, in patterns that lie within 0.02 eV a cell of one another. The film is taken to be this form of the crystal, though it may grow in another, or be amorphous.", "method": "Plane-wave PAW DFT. rev-vdW-DF2 made the structures and vibrations, from starts that learned potentials proposed, and r²SCAN+rVV10, optB88-vdW and RPBE are single points on those structures. optB88-vdW is close kin to rev-vdW-DF2, so their agreement shows little, and RPBE has no dispersion, so it binds large fragments too weakly. A star marks what is adsorbed. Each fragment is alone in its cell on a clean face, where a film that grows is crowded and rough. Energies are electronic, with no zero-point energy unless they say so. The slab is W24Si60, with its lowest 48 atoms held, in a cell of 1.24 nm² by 25 Å, with a dipole correction. Its k-mesh is 2×2 shifted for structures and 3×3 for energies, which are extrapolated from a Gaussian smearing of 0.2 eV. Each energy had a search for lower electronic states. rev-vdW-DF2's also tested for a magnet, and the other methods have spin only where it found one. Free molecules and solids were relaxed in rev-vdW-DF2 too, in cells and meshes of their own, and each method has one cutoff for them and the slab. Atoms count as bonded within 1.22 times the sum of their covalent radii plus 0.1 Å, and hollows of different stacking aren't told apart. Wavenumbers are with the slab held still, so by the reduced mass the stretch of a bond to one of its atoms is too low, by up to about half where that atom is much the lighter.", "search": "The learned potential PET-MAD relaxed 112 starts, which were made by docking it at random sites. It then tried 64 changes to the lowest. Another learned potential relaxed 144 more starts. DFT relaxed 5 of the proposed structures.", "known_errors": ["Against 9 binding energies of H, O and small molecules on Ru, Rh and Ir, derived from measurements, the mean absolute error was 0.33 eV (29% of the mean size) in rev-vdW-DF2, 0.49 (43%) in r²SCAN+rVV10, 0.33 (29%) in optB88-vdW and 0.29 (25%) in RPBE. In rev-vdW-DF2, all of them were too strong. RPBE's error is mostly that of NH₃ and two alkanes, which it binds too weakly or not at all. In rev-vdW-DF2, 7 differences between them of over 0.2 eV (0.61 on average) were 25% off, and 100% had the right sign. So rev-vdW-DF2 missed our pass mark (0.2 eV and 25%, with differences under 50% off and 85% right in sign). Trends between faces are barely tested. No measured case had a halogen, a precursor or a large ligand, or was on Mo or a compound.", "A random 75 early fragments were searched again, about three times as hard and from another seed. In rev-vdW-DF2 that found a state over 0.1 eV lower (3% of a mean formation energy) in 6 of them, by at most 0.8 eV. The larger ones among them had had about 50 to 65 starts on PET-MAD, where later ones have 112."], "first_starts_that_became_something_else_on_PET-MAD": {"SiF2* + H*": 16, "SiHF* + F*": 14}, "formation_energy_eV": {"reaction": "2 HF(g) + SiH4(g) → SiHF2* + 2.5 H2(g)", "rev-vdW-DF2": -3.26, "r²SCAN+rVV10": -3.47, "optB88-vdW": -3.4, "RPBE": -2.72, "range": "0.75 eV, 23% of their mean size (0.21 eV without RPBE)", "signs": "agree"}, "in_rev-vdW-DF2": {"bonded": "Si to 1 Si", "bonds_to_the_slab_Å": {"Si2–Si(s)": [2.35]}, "own_bonds_Å": {"F1–Si2": 1.61, "Si2–H3": 1.49, "Si2–F4": 1.61}, "bader_charge_e": -0.11, "bader_charges_e": {"F1": -0.85, "Si2": 2.24, "H3": -0.64, "F4": -0.86}, "work_function_eV": {"clean": 4.63, "with_it": 4.95}, "largest_move_of_a_slab_atom_Å": 0.09, "wavenumbers_cm-1": "20 25 33 150 153 313 333 767 769 802 875 2149", "poses_and_their_eV_above_it_on_the_structures_mesh": [["Si to 1 Si", 0.0], ["Si to 1 Si", 0.04]], "structure_Å": "F1 0.00 0.00 3.06; Si2 -1.46 -0.23 2.43; H3 -2.01 -1.49 3.02; F4 -2.38 0.98 2.95; Si(s) -1.32 -0.18 0.09"}, "run_times": ["a search for a fragment's poses with the learned potential PET-MAD (88 atoms): 1,005 s on 16 vCPUs (AMD EPYC).", "relaxations with a learned potential, and not DFT (88 atoms): 16 s on one shared H100.", "rev-vdW-DF2 relaxation of a slab, 6 runs (84 to 88 atoms): 26 to 330 s each on 16 vCPUs (AMD EPYC).", "rev-vdW-DF2 single point on a slab, with a search for lower electronic states, 3 runs (84 to 88 atoms): 16 to 292 s each on 16 vCPUs (AMD EPYC).", "r²SCAN+rVV10 single point on a slab, with a search for lower electronic states, 2 runs (84 to 88 atoms): 82 to 159 s each on 16 vCPUs (AMD EPYC).", "optB88-vdW single point on a slab, with a search for lower electronic states, 2 runs (84 to 88 atoms): 29 to 40 s each on 16 vCPUs (AMD EPYC).", "RPBE single point on a slab, with a search for lower electronic states, 2 runs (84 to 88 atoms): 19 to 40 s each on 16 vCPUs (AMD EPYC).", "rev-vdW-DF2 force constants of an adsorbate by finite differences in the DFT code (88 atoms): 305 s on 16 vCPUs (AMD EPYC)."]}